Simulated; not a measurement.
{"formula": "C5H3CoN8NaO2", "space_group": "C2/c", "property": "band gap", "method": {"name": "HSE06, without phonons or spin–orbit coupling", "program": "dft", "known_error": "In our tests on 44 magnetic insulators of 3d metals, HSE06 missed the measured gap, mostly an edge of absorption, by 0.7 eV on average, and was usually too wide."}, "notes": ["Excitations within a partly filled d shell can absorb light far below this gap.", "Coordinates of k are in the reciprocal axes of the conventional cell.", "The remaining notes are on the crystal's structure and ground state.", "r²SCAN makes azides too stable beside N₂. So an azide can seem stable though the real one would release energy by giving off N₂.", "r²SCAN+rVV10 can choose the wrong magnetic order, or give one to a crystal that really has none."], "caution": "The crystal's structure or ground state is in some doubt; see the notes after the results.", "values": {"band_gap_eV": 3.16, "gap_type": "direct", "valence_top_at": "zone-boundary point k = (1, 0, 0)", "conduction_bottom_at": "zone-boundary point k = (1, 0, 0)", "least_direct_gap_eV": 3.16}, "structure": {"cell": {"a": 29.027, "b": 10.595, "c": 6.039, "beta": 96.97}, "sites": [["Na", "8f", 0.2441, 0.0773, 0.1914], ["Co", "8f", 0.1468, 0.4295, 0.7539], ["C", "8f", 0.0412, 0.1425, 0.544], ["C", "8f", 0.0627, 0.2601, 0.576], ["C", "8f", 0.1091, 0.0448, 0.6661], ["C", "8f", 0.1308, 0.1608, 0.7011], ["C", "8f", 0.1806, 0.1762, 0.7944], ["O", "8f", 0.1936, 0.2902, 0.8274], ["O", "8f", 0.2054, 0.0818, 0.8371], ["N", "8f", 0.0396, 0.3568, 0.0655], ["N", "8f", 0.0642, 0.0349, 0.5888], ["N", "8f", 0.0743, 0.4047, 0.047], ["N", "8f", 0.1074, 0.269, 0.6554], ["N", "8f", 0.1112, 0.4534, 0.0261], ["N", "8f", 0.193, 0.4399, 0.4258], ["N", "8f", 0.1922, 0.2269, 0.3175], ["N", "8f", 0.1928, 0.3319, 0.3659], ["H", "8f", 0.0047, 0.1359, 0.4812], ["H", "8f", 0.0434, 0.3464, 0.5376], ["H", "8f", 0.1288, 0.0415, 0.203]], "relaxed_in": "r²SCAN+rVV10", "starting_structure": "a measured one from the Crystallography Open Database"}, "ground_state": {"method": "r²SCAN+rVV10", "program": "dft", "energy_above_hull_meV_per_atom": 310, "band_gap_eV": 1.49, "magnetic_order": "antiferromagnetic", "kind_of_order_is_decided_in_this_method": false}, "notes_on_the_results": {"notes": ["The valence bands are as high at a point near k = (1, 0.33, −0.33), to within 0.01 eV.", "The remaining notes are on the crystal's structure and ground state.", "The magnetic order is undecided, since the lowest states are too close to rank with confidence."]}, "run_times": {"this_property": ["HSE06 single point with band energies (80 atoms, 9 k-points, bands at 5 k-points, spin-polarised): 6.7 min on 32 vCPUs (Intel Xeon)."]}}